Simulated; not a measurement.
{"formula": "PbYSbI2", "space_group": "P3m1", "property": "refractive index and optical absorption", "method": {"name": "r²SCAN+rVV10 by independent particles, moved to HSE06's gap, without excitons, local fields, phonons or spin–orbit coupling", "program": "dft", "known_error": "In our tests on 54 crystals with direct gaps over 1.2 eV, it missed the refractive index measured below the gap by 3% on average, while Abbe numbers were about a quarter too high, and absorption near the edge was often only half the measured."}, "notes": ["Local fields would lower the index and the absorption most for light polarised perpendicular to its layers. In our tests on four layered semiconductors, that index less the one within the layers was 0.2 to 0.6 too high, so a large birefringence may be half the real one, and a small one many times too small or of the wrong sign. If p, d or f levels of Pb, Sb and I form a band edge, spin–orbit coupling mixes them, which can brighten a weak or forbidden transition, though not one that parity forbids.", "The onsets share the error of HSE06's gap. In our tests on ten halides of Tl or Pb, HSE06 without spin–orbit coupling missed the measured gap by 0.3 eV on average, either way.", "In our tests on five halides of Tl or Pb, HSE06's gap with the coupling was 0.4 to 1.0 eV narrower than the measured one.", "The remaining notes are on the crystal's structure and ground state.", "Without spin–orbit coupling, the gap in r²SCAN+rVV10 of a compound of Pb, Bi or Po can be far wider than the real one, as it is in PbTe and Bi₂Te₃.", "With spin–orbit coupling a gap in r²SCAN+rVV10 is usually too narrow, so it needn't be nearer the real one than the gap without."], "caution": "Some of these results are doubtful; see the notes after them.", "values": {"refractive_index_at_long_wavelengths": 2.93, "electronic_permittivity": 8.56, "refractive_index_at_589_nm": 3.44, "refractive_index_at_589_nm_by_polarisation": {"across c": 3.51, "along c": 3.31}, "birefringence_at_long_wavelengths": 0.059, "birefringence_at_589_nm": 0.197, "abbe_number": null, "onset_of_direct_absorption_at_1_per_μm_eV": 2.54, "onset_above_band_gap_eV": 0.98, "onset_of_direct_absorption_at_10_per_μm_eV": 2.6, "direct_absorption_at_589_nm_per_μm": 0, "efficiency_of_an_ideal_solar_cell_0.5_μm_thick_by_direct_absorption_percent": 6.7}, "structure": {"cell": {"a": 4.42, "c": 10.829}, "sites": [["Pb", "1a", 0, 0, 0], ["Y", "1b", "1/3", "2/3", 0.3311], ["Sb", "1c", "2/3", "1/3", 0.1788], ["I", "1a", 0, 0, 0.5054], ["I", "1b", "1/3", "2/3", 0.8127]], "relaxed_in": "r²SCAN+rVV10", "starting_structure": "a calculated one from the Open Quantum Materials Database"}, "ground_state": {"method": "r²SCAN+rVV10", "program": "dft", "energy_above_hull_meV_per_atom": 72, "magnetic_order": "none"}, "notes_on_the_results": {"notes": ["Every transition is moved up by 0.39 eV, which makes the least direct gap 2.38 eV, as in HSE06. The band gap in HSE06 is 1.57 eV, and without phonons nothing is absorbed between the two.", "The transition across r²SCAN+rVV10's least direct gap, at A, is weak: its Kane energy 2|p|²/m is 0.05 eV, as a mean over polarisations (0.08 across c and 0.00 along c). That is summed over the 2 transitions within about 0.03 eV of the lowest. The first transition at that point whose mean Kane energy is 1 eV or more lies 0.32 eV higher.", "Up to 9 eV, the mean ε₂, smoothed by 0.1 eV, has peaks of 10 at 2.8 eV, 19 at 4.3 eV and 4.1 at 8.5 eV.", "The mean index rises by 1.0563 from 656 to 486 nm, for an Abbe number of 2.3, which doesn't count, since the crystal absorbs at or near those wavelengths.", "Sunlight (AM1.5G) offers 26.6 mA/cm² above the band gap of 1.57 eV, of which a film 500 nm thick on a mirror, with no reflection at its front, absorbs 5.9 by direct transitions. With only the radiative loss of a perfect absorber with that gap, a film's efficiency would be 6.7%. With so indirect a gap a real film also absorbs with a phonon's help, as silicon does, and could be far more efficient.", "Spin–orbit coupling, which is left out, narrows the least direct gap by 0.72 eV, and may move the onsets by as much. The absorption at 589 nm could then be much stronger. A solar cell's efficiency could be far from this one."]}, "run_times": {"this_property": ["HSE06 single point (5 atoms, 72 k-points): 25 s on 16 vCPUs (Intel Xeon).", "r²SCAN+rVV10 single point with independent-particle optics (5 atoms, 144 k-points, 74 bands, k·p interpolation between the k-points): 51 s on 4 vCPUs (Intel Xeon).", "r²SCAN+rVV10 single point with independent-particle optics (5 atoms, 144 k-points, 1 k-point for the optics, 17 empty bands): 30 s on 4 vCPUs (Intel Xeon).", "Together these used 12 vCPU-minutes."]}}